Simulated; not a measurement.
{"reaction": "LaI3 + H2O → LaI2(OH) + HI", "what": "Exchange of I in lanthanum triiodide with H2O, in the gas", "ligands": {"OH": "hydroxo"}, "about": "Each species is calculated as one uncharged molecule in vacuum, in its lowest form found, whatever its form in a real solid, liquid or vapour. Molecules are chosen to fill series, and some have never been made.", "series": ["Exchange of I in MI3 with H2O, in the gas", "Exchange of X in LaX3 with H2O, in the gas"], "method": {"program": "The DFT code, in Gaussian basis sets, with all electrons and scalar relativity (X2C).", "structures": "Shapes, conformers and spins were searched with the learned potential OrbMol-v2. The lowest few of each spin were then relaxed in PBE0-D3(BJ), which also gave the harmonic vibrations. That used x2c-TZVPPall on C and H, and the energies' basis on other atoms.", "energies": "Single points on those structures, each with a search for lower electronic states, in x2c-TZVPPall (quadruple zeta from K on) with added diffuse functions, and with no counterpoise correction. Open shells are unrestricted, and so is a singlet where that lowers it. Each species has the spin that is lowest in ωB97M-V, which is the main method. ωB97M(2) is a double hybrid.", "CCSD(T)": "On restricted Hartree–Fock orbitals, in x2c-TZVPPall, plus MP2's change on going to x2c-QZVPPall with added diffuse functions. Hf to Hg instead have cc-pwCVTZ-PP and cc-pwCVQZ-PP, with core potentials. The valence is correlated, with any shells just under it, and the rest is frozen. It isn't extrapolated to a complete basis.", "thermal_terms": "An ideal gas at 1 bar, of rigid rotors with PBE0-D3(BJ)'s unscaled harmonic vibrations. The entropy of modes under about 100 cm⁻¹ is damped by Grimme's formula. Only one conformer counts, so entropies and free energies of floppy molecules are rough. All the methods share these terms, and the spin–orbit shift.", "charges_and_bond_orders": "Intrinsic charges and spin populations come from the DFT code's own form of intrinsic atomic orbitals, and bond orders are Wiberg–Mayer indices in similar orbitals.", "spin_orbit_coupling": "Its shift is that of self-consistent two-component PBE0, in a triple-zeta basis with spin–orbit core potentials on heavy atoms. A light degenerate radical has its first-order lowering instead, and a free F, Cl or Br atom has its hydride's shift plus that lowering (an atom's from the DFT code's built-in PBE atom)."}, "check_against_measurements": "This reaction counts as unchecked, as the check had too few cases like it. On 30 measured exchange enthalpies (nearly all the mean, per ligand, of replacing all of a centre's halides, methyls or hydrides with HF or water), ωB97M-V is off by a mean of 5 kJ/mol (11%), and passes the marks that were set beforehand.", "check_of_the_search": "Of 139 random reactions that were searched again, with 2.5 times the effort and other random starts, 0 of 263 species and 2 of 32 saddles came out over 4 kJ/mol lower. The largest fall in a barrier was 41 kJ/mol (13%). The reaction enthalpies moved by a mean of 0.1 kJ/mol (0.04%). That leaves out 1 whose repeat hadn't ended.", "products_less_reactants": {"enthalpy_at_298_K_kJ_per_mol": {"ωB97M-V": 22.8, "PBE0-D3(BJ)": 35.0, "r²SCAN-D4": 29.3, "ωB97M(2)": 32.2, "CCSD(T)": 33.9}, "agreement": "The 5 values agree on its sign. They span 12 kJ/mol, or 54% of ωB97M-V's.", "its_parts_kJ_per_mol": {"ωB97M-V electronic energy": 35.4, "spin–orbit shift": 0.4, "PBE0-D3(BJ) zero-point energy": -12.3, "heating to 298 K": -0.7}, "PBE0-D3(BJ)_entropy_at_298_K_J_per_mol_K": 16, "ωB97M-V_Gibbs_energy_at_1_bar_kJ_per_mol": {"298 K": 18, "500 K": 14, "700 K": 9}, "D3(BJ)_dispersion's_part_of_PBE0's_value_kJ_per_mol": 3.2}, "barrier": {"path": "One step, in the reactant's spin, in which one molecule of the co-reactant binds to the centre, and passes a hydrogen to the leaving ligand's donor atom. No other mechanism was searched, and one may be faster. Any complex of the two reactants isn't calculated here. Where a Lewis acid meets a base such as NH3 or H2O, the barrier from their complex can be higher by 100 kJ/mol or more.", "search": "It's the lowest found in 16 tries with the learned potential OrbMol-v2, refined in PBE0-D3(BJ). It was followed downhill to both sides in PBE0-D3(BJ) too. ", "check_against_measurements": "This kind of step is unchecked, as the check had no such case. A check on 9 measured activation energies (of β-hydride elimination from alkyls of B, Al and Ga, and of the decay of SiH4, Si2H6 and GeH4) missed its marks, as only 5 gave a saddle in PBE0. With ωB97M-V added for such saddles, 9 of the same cases give one, and ωB97M-V is off by a mean of 10 kJ/mol (6.3%), and most on Si2H6, whose saddle lies under its products. Its changes between like molecules are 83% off, and too few are clear for a verdict.", "notes": ["The saddle lies below the separate reactants, which first bind to each other.", "In enthalpy the saddle lies below the separate products, so parting those takes more than this barrier."], "from_the_separate_reactants_to_the_saddle_without_tunnelling": {"enthalpy_at_298_K_kJ_per_mol": {"ωB97M-V": -14.9, "PBE0-D3(BJ)": -4.6, "r²SCAN-D4": -9.2, "ωB97M(2)": -8.9, "CCSD(T)": -9.3}, "agreement": "The 5 values agree on its sign. They span 10 kJ/mol, or 69% of ωB97M-V's.", "its_parts_kJ_per_mol": {"ωB97M-V electronic energy": -3.4, "spin–orbit shift": 0.6, "PBE0-D3(BJ) zero-point energy": -10.0, "heating to 298 K": -2.1}, "PBE0-D3(BJ)_entropy_at_298_K_J_per_mol_K": -125, "ωB97M-V_Gibbs_energy_at_1_bar_kJ_per_mol": {"298 K": 22, "500 K": 49, "700 K": 74}, "D3(BJ)_dispersion's_part_of_PBE0's_value_kJ_per_mol": -6.4}, "saddle_in_PBE0-D3(BJ)": {"imaginary_wavenumber_cm⁻¹": 92, "breaking": [{"bond": "O–H", "length_Å": 2.291, "order": 0.02}, {"bond": "La–I", "length_Å": 3.402, "order": 0.34}], "forming": [{"bond": "I–H", "length_Å": 1.63, "order": 0.93}, {"bond": "La–O", "length_Å": 2.103, "order": 1.09}], "moving_hydrogen's_intrinsic_charge_e": 0.12, "centre's_intrinsic_charge_e": 1.0, "atoms_Å": "La 0.000 0.000 0.000; I 2.123 -1.975 -1.780; I 1.007 2.825 0.024; I -0.801 -1.400 2.529; O -1.149 -0.509 -1.686; H 0.646 -1.726 -2.423; H -1.839 -0.596 -2.341"}}, "rates": {"method": "Transition-state theory for this one path, with no tunnelling or recrossing, for a free precursor molecule in 100 Pa of the co-reactant. It's capped where the step or its reverse would outrun the collisions of hard spheres 5 Å across. Where the two bind by over about 90 kJ/mol, most of the precursor can be held as their complex, and reacts more slowly than this. It's the forward rate alone, in the high-pressure limit, so a small molecule at a reactor's pressure can be far slower, and a surface far faster. The rates aren't checked against measurements, and an error of 10 kJ/mol changes one 8-fold at 300 °C. The methods share their entropies, whose error can be tenfold too, and isn't in the spread.", "200 °C": {"log10_of_the_rate_per_s": {"ωB97M-V": 5.0, "PBE0-D3(BJ)": 3.6, "r²SCAN-D4": 4.3, "ωB97M(2)": 4.0, "CCSD(T)": 3.8}, "spread_across_methods_in_powers_of_ten": 1.4, "in_ωB97M-V": {"set_by": "the products' parting", "ΔH_kJ_per_mol": 24, "log10_of_the_prefactor_of_exp(−ΔH/RT)_per_s": 7.7}}, "300 °C": {"log10_of_the_rate_per_s": {"ωB97M-V": 4.8, "PBE0-D3(BJ)": 3.8, "r²SCAN-D4": 4.3, "ωB97M(2)": 4.2, "CCSD(T)": 4.3}, "spread_across_methods_in_powers_of_ten": 0.9, "in_ωB97M-V": {"set_by": "the saddle", "ΔH_kJ_per_mol": -12, "log10_of_the_prefactor_of_exp(−ΔH/RT)_per_s": 3.7}}, "400 °C": {"log10_of_the_rate_per_s": {"ωB97M-V": 4.7, "PBE0-D3(BJ)": 3.9, "r²SCAN-D4": 4.2, "ωB97M(2)": 4.2, "CCSD(T)": 4.2}, "spread_across_methods_in_powers_of_ten": 0.8, "in_ωB97M-V": {"set_by": "the saddle", "ΔH_kJ_per_mol": -11, "log10_of_the_prefactor_of_exp(−ΔH/RT)_per_s": 3.8}}}, "species": [{"species": "LaI3", "name": "lanthanum triiodide", "formula": "I3La", "spin": "singlet", "starts_relaxed": {"by the learned potential": 16, "by DFT, until clearly higher": 3}, "in_PBE0-D3(BJ)": {"bonds_to_the_centre": [{"ligand": "I", "count": 3, "distances_Å": {"La–I": 2.948}, "bond_order": 1.1, "relaxed_force_constant_N_per_m": 118, "ligand's_intrinsic_charge_e": -0.32}], "angles_degrees": {"I–La–I": [120]}, "centre's_charge_e": {"intrinsic": 0.96, "Bader": 1.92}, "dipole_moment_D": 0.84, "highest_filled_level_eV": -7.72, "orbital_gap_eV": 4.89, "zero_point_energy_kJ_per_mol": 3.6, "entropy_at_298_K_J_per_mol_K": 403, "strongest_harmonic_infrared_bands_[cm⁻¹,km/mol]": [[198, 129]], "atoms_Å": "La 0.000 0.000 0.000; I 1.531 -1.721 -1.839; I 0.176 2.931 -0.253; I -1.333 -1.186 2.347"}}, {"species": "H2O", "name": "water", "formula": "H2O", "smiles": "O", "spin": "singlet"}, {"species": "LaI2(OH)", "name": "hydroxodiiodolanthanum", "formula": "HI2LaO", "spin": "singlet", "starts_relaxed": {"by the learned potential": 24, "by DFT, until clearly higher": 3}, "in_PBE0-D3(BJ)": {"bonds_to_the_centre": [{"ligand": "I", "count": 2, "distances_Å": {"La–I": 3.0}, "bond_order": 0.98, "relaxed_force_constant_N_per_m": 104, "ligand's_intrinsic_charge_e": -0.41}, {"ligand": "OH", "count": 1, "distances_Å": {"La–O": 2.067}, "bond_order": 1.2, "relaxed_force_constant_N_per_m": 298, "ligand's_intrinsic_charge_e": -0.32}], "angles_degrees": {"I–La–I": [123], "I–La–O": [116, 117]}, "centre's_charge_e": {"intrinsic": 1.14, "Bader": 2.06}, "dipole_moment_D": 4.34, "highest_filled_level_eV": -7.28, "orbital_gap_eV": 4.98, "zero_point_energy_kJ_per_mol": 34.0, "entropy_at_298_K_J_per_mol_K": 402, "strongest_harmonic_infrared_bands_[cm⁻¹,km/mol]": [[192, 55], [264, 167], [399, 149], [598, 229], [3939, 210]], "atoms_Å": "La 0.000 0.000 0.000; I 1.014 -1.832 2.148; I -2.465 1.679 0.314; O 1.383 0.649 -1.393; H 2.049 0.994 -1.986"}}, {"species": "HI", "name": "hydrogen iodide", "formula": "HI", "smiles": "I", "spin": "singlet"}], "run_times": ["search over shapes, conformers and spins, with the learned potential OrbMol-v2, 4 runs (2 to 5 atoms): 10 to 34 s each on 4 vCPUs (AMD EPYC).", "PBE0-D3(BJ) relaxations and vibrations, in the DFT code (4 atoms): 559 s on 8 vCPUs (AMD EPYC).", "single points in four functionals, with PBE0's charges and bond orders, in the DFT code, 2 runs (4 to 7 atoms): 131 to 153 s each on 8 vCPUs (AMD EPYC).", "PBE0-D3(BJ) relaxations and vibrations, in the DFT code, 3 runs (2 to 5 atoms): 7 to 1,303 s each on 4 vCPUs (AMD EPYC).", "single points in four functionals, with PBE0's charges and bond orders, in the DFT code, 3 runs (2 to 5 atoms): 8 to 227 s each on 4 vCPUs (AMD EPYC).", "PBE0 single points without and with spin–orbit coupling, in the DFT code, 4 runs (2 to 5 atoms): 3 to 14 s each on 4 vCPUs (AMD EPYC).", "CCSD(T) in a triple-zeta basis, and MP2 in a quadruple-zeta one, in the DFT code, 3 runs (4 to 7 atoms): 61 to 280 s each on 16 vCPUs (AMD EPYC).", "CCSD(T) in a triple-zeta basis, and MP2 in a quadruple-zeta one, in the DFT code, 2 runs (2 to 3 atoms): 3 s each on 4 vCPUs (AMD EPYC).", "search for the saddle point, with the learned potential OrbMol-v2 (7 atoms): 89 s on 4 vCPUs (AMD EPYC).", "PBE0-D3(BJ) saddle search and vibrations, in the DFT code (7 atoms): 1,554 s on 8 vCPUs (AMD EPYC).", "PBE0 single points without and with spin–orbit coupling, in the DFT code (7 atoms): 17 s on 8 vCPUs (AMD EPYC)."]}